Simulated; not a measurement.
{"formula": "HfZrO4", "space_group": "Cmmm", "property": "a dopant's or impurity's charge states, levels and formation energy", "of": {"defect": "Na on Hf's site"}, "series": ["Guests on Hf's site in HfZrO4 (Cmmm)", "Na on Hf's site in different crystals"], "results": {"r²SCAN": {"method": {"name": "r²SCAN supercell at one k-point, searched from several starting structures in PBEsol, corrected for its size, and set against HSE06's band edges, with the energies of the states that are stable or nearly so from a larger supercell of 144 atoms", "program": "VASP 6.6.1 for the supercells and the alignment of the band edges, and our DFT code for the host's permittivities, gap in HSE06 and competing phases, with our own scripts for the search, the relaxations and the size correction", "known_error": "As it's run here, against 16 measured levels of s and p elements on a site (12 in Si or Ge), this method was 0.09 eV off on average, or 7% of the gap (34% at worst), where guessing mid-gap is 31% off. That passed our mark. It gave no value for 2 more. The tests of the method as it's run here weren't blind: the calculation, and our rules for which values count, were refined after results on those cases had been seen, though nothing was fitted to them. Localised holes have come out as much as 0.8 eV too deep, which for Zn in Ga₂O₃ was 108% of the measured depth. Formation energies were checked only for 8 interstitial 3d metals in Si, and were 0.43 eV (16%) from measured ones on average, and mostly too low.", "formation_energies": "They are VASP's, all lowered by 0.07 eV, which is our DFT code's difference from it on single points at a charge of −3, each with its own elements. That is because VASP's PAW files here are lighter."}, "values": {"host_band_gap_in_HSE06_eV": 5.3, "stable_charges": null, "transition_levels": [{"charges": "0/-2", "above_valence_band_eV": null, "below_conduction_band_eV": null}, {"charges": "-2/-3", "rests_on": "the carrier's orbital in the distorted cell without it, which avoids self-interaction", "above_valence_band_eV": 1.08, "below_conduction_band_eV": 4.21, "kind": "hole localised at the defect"}], "formation_energy_with_fermi_level_at_valence_band_top_eV": {"0": null, "-1": 6.81, "-2": 7.19, "-3": 8.27}, "formation_energy_with_fermi_level_in_mid_gap_eV": 0.32, "growth_for_these_energies": {"favours_the_defect": "most", "chemical_potentials_from_elements_at_0_K_eV": {"Na": -2.29, "Hf": -9.21}, "in_equilibrium_with": ["the phases into which the crystal would decompose, in its place", "O₂ gas at 1000 K and 1 bar", "solid Na₂HfO₃ (structure by analogy)", "solid HfO₂ from the Materials Project"]}, "unpaired_electrons": {"-2": 1, "-3": 0}, "capture_of_a_carrier": {"charge_before": -2, "captures": "electron", "zero_phonon_line_eV": 4.22, "relaxation_energy_eV": 1.4, "mean_phonon_energy_meV": 51, "huang_rhys_factor": 27.5, "classical_barrier_to_nonradiative_capture_eV": 1.42, "emission_peak_if_radiative_eV": 2.82, "emission_width_at_300_K_eV": 0.72}}, "bader_charges": {"method": "Bader's partition of r²SCAN's density in our DFT code, on VASP's structures and spins, in units of e. They are usually much smaller than formal charges.", "by_the_cell's_charge": {"+1": {"guest": 0.87, "atom_that_it_replaces": 2.75, "nearest_neighbours": [{"element": "O", "count": 6, "mean_charge": -1.0, "in_the_perfect_crystal": -1.37}]}, "−3": {"guest": 0.87, "atom_that_it_replaces": 2.75, "nearest_neighbours": [{"element": "O", "count": 6, "mean_charge": -1.32, "in_the_perfect_crystal": -1.37}]}}}, "second_code": {"method": "Our DFT code repeated the stable states in r²SCAN as single points on VASP's structures and spins, with its own PAW files and its own energies of the elements. It then searched each for a lower electronic state, with the spin free and the atoms held. The structures, the band edges, any change in a larger supercell and any hydrogen-like estimate are taken from the first calculation, so those aren't checked. For a localised carrier only the closed shell at its structure was repeated, since its energy is taken from that.", "levels_above_valence_band": {"(−2/−3)": {"VASP_eV": 1.08, "dft_eV": 1.1, "difference_as_percent_of_the_gap": 0.4}}, "formation_energy_from_the_elements_in_mid_gap": {"VASP_eV": 7.31, "dft_eV": 7.24, "difference_as_percent": -0.9}, "search_by_charge": {"+1": "It found no state more than 0.05 eV lower.", "−3": "It found no state more than 0.05 eV lower."}}}, "HSE06": {"method": {"name": "HSE06 supercell at one k-point, with the atoms relaxed from where r²SCAN left them after a search in PBEsol, and from its own state with a further hole, and corrected for its size, with r²SCAN's changes of energy in a larger supercell of 144 atoms", "program": "Our DFT code, after the semilocal runs in VASP 6.6.1, with our own scripts for the search, the relaxations and the size correction", "known_error": "As it's run here, against 18 measured levels of s and p elements on a site (13 in Si or Ge), this method was 0.08 eV off on average, or 9% of the gap (36% at worst), and mostly too high, where guessing mid-gap is 32% off. That passed our mark. The tests of the method as it's run here weren't blind: the calculation, and our rules for which values count, were refined after results on those cases had been seen, though nothing was fitted to them. It usually binds a localised hole less deeply than the study in r²SCAN does."}, "values": {"host_band_gap_eV": 5.36, "stable_charges": [1, 0, -3], "further_charges_may_be_stable": true, "transition_levels": [{"charges": "+1/0", "above_valence_band_eV": 0.55, "below_conduction_band_eV": 4.81}, {"charges": "0/-3", "above_valence_band_eV": 1.04, "below_conduction_band_eV": 4.32}]}}, "DD-RSH-CAM": {"method": {"name": "DD-RSH-CAM supercell at one k-point, with the atoms relaxed from where r²SCAN left them after a search in PBEsol, and from its own state with a further hole, and corrected for its size, with r²SCAN's changes of energy in a larger supercell of 144 atoms", "program": "Our DFT code, after the semilocal runs in VASP 6.6.1, with our own scripts for the search, the relaxations and the size correction", "known_error": "As it's run here, against 16 measured levels of s and p elements on a site (13 in Si or Ge), this method was 0.10 eV off on average, or 10% of the gap (42% at worst), and mostly too high, where guessing mid-gap is 31% off. That passed our mark. It gave no value for 2 more. The tests of the method as it's run here weren't blind: the calculation, and our rules for which values count, were refined after results on those cases had been seen, though nothing was fitted to them. Localised holes have come out over 1 eV too deep, which for Li in MgO is over 150% of the measured depth."}, "values": {"host_band_gap_eV": 6.52, "stable_charges": [1, 0, -2, -3], "further_charges_may_be_stable": true, "transition_levels": [{"charges": "+1/0", "above_valence_band_eV": 1.57, "below_conduction_band_eV": 4.95}, {"charges": "0/-2", "above_valence_band_eV": 1.82, "below_conduction_band_eV": 4.7}, {"charges": "-2/-3", "above_valence_band_eV": 1.94, "below_conduction_band_eV": 4.58}]}}}, "agreement": "The functionals HSE06 and DD-RSH-CAM agree that this defect can turn positive (a donor level) or negative (an acceptor level), but not on its charges: in HSE06 it is stable at a charge of +1, 0 and −3; in DD-RSH-CAM at +1, 0, −2 and −3. A level counts here however deep it is, and needn't dope the crystal. Further charges may be stable in each. The defect has no settled list of charges in r²SCAN. Of the levels that can be compared, (+1/0) differs most: HSE06 and DD-RSH-CAM put it 10% and 24% of the way up their gaps, and differ by 14% of the gap. Levels that aren't settled in r²SCAN are left out of this comparison, and may differ more. These results aren't independent: the hybrids start from r²SCAN's structures and spins, from each other's, or from their own with a further hole, and try no other charge, and r²SCAN takes HSE06's band edges. At a charge of +1 their spins differ, with a net moment of 0 μB in r²SCAN, 2 μB in HSE06 and 2 μB in DD-RSH-CAM.", "formation_energy_from_the_elements_in_mid_gap": {"about": "The guest comes from its element at 0 K, and any atom that it replaces returns to its own, so no compound limits their chemical potentials. The Fermi level is in the middle of HSE06's gap, and each method has its own lowest charge there. The elements have r²SCAN's structures and magnetic orders in each method, but for weak moments and moves worth under 0.05 eV, and any change that r²SCAN found in a larger supercell is added in each, unless the notes on HSE06 say otherwise. Unless it's noted otherwise, the r²SCAN and rev-vdW-DF2 values are VASP's, shifted by our DFT code's difference from it on single points in r²SCAN. The HSE06 value comes from the same code and supercells as its levels, with no dispersion forces. The rev-vdW-DF2 value comes from single points in VASP on r²SCAN's structures and spins, at each charge within 0.5 eV of the lowest in r²SCAN. HSE06's and rev-vdW-DF2's formation energies haven't been checked against measurements. HSE06's value rests on elemental Hf, and a hybrid is poorly suited to a metal with partly filled d bands.", "r²SCAN": {"program": "VASP, shifted towards our DFT code", "charge": -3, "energy_eV": 7.24}, "HSE06": {"program": "our DFT code", "charge": -3, "energy_eV": 7.31, "by_charge_with_fermi_level_at_valence_band_top_eV": {"+1": 11.69, "0": 12.24, "−3": 15.35}}, "rev-vdW-DF2": {"program": "VASP, shifted towards our DFT code", "charge": -3, "energy_eV": 6.76}, "agreement": {"on_the_sign": "they agree", "spread_eV": 0.55, "spread_as_percent_of_the_mean_size": 8}}, "explaining_quantities": {"about": "These are for the first supercell, and the charges that came out stable, except those whose energy is only an estimate. Each functional relaxes from the last one's structure, and stops once it's predicted to gain under 8 meV more (16 in r²SCAN, after its first step), so distances may be a few hundredths of an Å off its own minimum, or still the last one's. One k-point can split bonds that should be equal, by as much as 6% for a soft centre in a narrow gap, and so a splitting of that size doesn't show a real distortion. A guest's move off its site may be false too. Orbitals are Kohn–Sham ones at the supercell's one k-point, which misses the band edges, and count from that functional's own valence-band top with no correction for the cell's charge, so they aren't transition levels. The nearest atoms needn't all be bonded.", "host_band_edges_on_r²SCAN's_structure_with_the_mean_potentials_aligned": {"r²SCAN": {"valence_band_top_eV": 0.0, "conduction_band_bottom_eV": 4.17}, "HSE06": {"valence_band_top_eV": -0.7, "conduction_band_bottom_eV": 4.59}}, "host_static_permittivity_in_r²SCAN_principal_values": [27.3, 30.3, 32.2], "r²SCAN": {"moments_and_shares": "within VASP's atomic spheres", "nearest_atoms_of_the_replaced_atom_Å": {"O": [2.08, 2.08, 2.09, 2.09, 2.09, 2.09]}, "by_charge": {"+1": {"is_settled": false, "nearest_atoms_Å": {"O": [2.12, 2.16, 2.25, 2.27, 2.28, 2.33]}, "guest_off_its_site_Å": 0.27, "largest_move_of_a_host_atom_Å": 1.41, "the_cell's_moment_μB": 0, "highest_filled_orbital": {"eV": 0.22, "percent_on_the_guest": 0}, "lowest_empty_orbital": {"eV": 3.69, "percent_on_the_guest": 0}}, "-2": {"is_settled": false, "nearest_atoms_Å": {"O": [2.2, 2.2, 2.27, 2.3, 2.33, 2.33]}, "guest_off_its_site_Å": 0.06, "largest_move_of_a_host_atom_Å": 0.25, "percent_of_the_trapped_carrier_on_the_guest": 0}, "-3": {"is_settled": false, "no_atom_moved_in_this_functional": true, "nearest_atoms_Å": {"O": [2.19, 2.19, 2.31, 2.32, 2.33, 2.33]}, "guest_off_its_site_Å": 0.01, "largest_move_of_a_host_atom_Å": 0.24, "the_cell's_moment_μB": 0, "highest_filled_orbital": {"eV": -0.11, "percent_on_the_guest": 0}, "lowest_empty_orbital": {"eV": 4.35, "percent_on_the_guest": 0}}}}, "HSE06": {"moments_and_shares": "Hirshfeld's and Voronoi's, in our DFT code", "nearest_atoms_of_the_replaced_atom_Å": {"O": [2.09, 2.09, 2.1, 2.1, 2.1, 2.1]}, "by_charge": {"+1": {"nearest_atoms_Å": {"O": [2.11, 2.21, 2.22, 2.25, 2.32, 2.35]}, "guest_off_its_site_Å": 0.28, "largest_move_of_a_host_atom_Å": 1.33, "the_cell's_moment_μB": 2, "moment_on_the_guest_μB": 0.02, "highest_filled_orbital": {"eV": -0.15, "percent_on_the_guest": 0}, "lowest_empty_orbital": {"eV": 1.87, "percent_on_the_guest": 1}}, "0": {"nearest_atoms_Å": {"O": [2.1, 2.15, 2.22, 2.28, 2.36, 2.39]}, "guest_off_its_site_Å": 0.35, "largest_move_of_a_host_atom_Å": 1.35, "the_cell's_moment_μB": 1, "moment_on_the_guest_μB": 0.01, "highest_filled_orbital": {"eV": -0.12, "percent_on_the_guest": 0}, "lowest_empty_orbital": {"eV": 2.63, "percent_on_the_guest": 2}}, "-3": {"nearest_atoms_Å": {"O": [2.21, 2.21, 2.32, 2.32, 2.33, 2.33]}, "guest_off_its_site_Å": 0.0, "largest_move_of_a_host_atom_Å": 0.23, "the_cell's_moment_μB": 0, "highest_filled_orbital": {"eV": -0.15, "percent_on_the_guest": 0}, "lowest_empty_orbital": {"eV": 5.47, "percent_on_the_guest": 0}}}}, "DD-RSH-CAM": {"moments_and_shares": "Hirshfeld's and Voronoi's, in our DFT code", "nearest_atoms_of_the_replaced_atom_Å": {"O": [2.09, 2.09, 2.09, 2.09, 2.1, 2.1]}, "by_charge": {"+1": {"nearest_atoms_Å": {"O": [2.09, 2.2, 2.23, 2.25, 2.34, 2.34]}, "guest_off_its_site_Å": 0.29, "largest_move_of_a_host_atom_Å": 1.36, "the_cell's_moment_μB": 2, "moment_on_the_guest_μB": 0.01, "highest_filled_orbital": {"eV": -0.16, "percent_on_the_guest": 0}, "lowest_empty_orbital": {"eV": 3.74, "percent_on_the_guest": 1}}, "0": {"nearest_atoms_Å": {"O": [2.09, 2.15, 2.23, 2.28, 2.38, 2.4]}, "guest_off_its_site_Å": 0.36, "largest_move_of_a_host_atom_Å": 1.38, "the_cell's_moment_μB": 1, "moment_on_the_guest_μB": 0.01, "highest_filled_orbital": {"eV": -0.12, "percent_on_the_guest": 0}, "lowest_empty_orbital": {"eV": 4.35, "percent_on_the_guest": 2}}, "-2": {"nearest_atoms_Å": {"O": [2.23, 2.24, 2.27, 2.31, 2.34, 2.35]}, "guest_off_its_site_Å": 0.08, "largest_move_of_a_host_atom_Å": 0.25, "the_cell's_moment_μB": 1, "moment_on_the_guest_μB": 0.0, "highest_filled_orbital": {"eV": -0.14, "percent_on_the_guest": 0}, "lowest_empty_orbital": {"eV": 3.86, "percent_on_the_guest": 0}}, "-3": {"nearest_atoms_Å": {"O": [2.24, 2.24, 2.33, 2.33, 2.34, 2.34]}, "guest_off_its_site_Å": 0.0, "largest_move_of_a_host_atom_Å": 0.25, "the_cell's_moment_μB": 0, "highest_filled_orbital": {"eV": -0.13, "percent_on_the_guest": 0}, "lowest_empty_orbital": {"eV": 6.65, "percent_on_the_guest": 0}}}}}, "structure": {"host": {"relaxed_in": "r²SCAN", "relaxed_by": "our DFT code", "cell": {"a": 6.855, "b": 6.871, "c": 3.238}, "sites": [["Hf", "2a", 0, 0, 0], ["Zr", "2c", 0.5, 0, 0.5], ["O", "4g", 0.3043, 0, 0], ["O", "4j", 0, 0.1935, 0.5]], "starting_structure": "a calculated one from the Materials Project"}, "defect_in_r²SCAN": {"supercell_vectors_Å": [[6.855, -6.871, 0.0], [-6.855, -6.871, 0.0], [0.0, 0.0, -9.715]], "the_16_nearest_atoms_from_the_guest_by_charge_Å": {"+1, not settled": [["O", -2.1, 0.24, 0.08], ["O", 1.77, 0.83, 0.93], ["O", 1.07, -1.83, -0.74], ["O", 0.03, -1.27, 1.88], ["O", 0.22, 1.51, -1.7], ["O", 0.67, 1.49, 1.66], ["Hf", 0.15, 0.08, 3.24], ["Hf", 0.16, 0.4, -3.33], ["O", 1.5, -3.03, 0.06], ["O", -1.21, -3.27, 0.02], ["Zr", -3.27, 0.22, -1.5], ["O", -1.88, 0.17, -3.13], ["Zr", -0.02, -3.23, 1.75], ["Zr", -3.31, 0.21, 1.66], ["O", -1.13, 3.57, 0.11], ["O", -1.92, 0.31, 3.27]], "-2, not settled": [["O", 2.2, 0.07, 0.0], ["O", -2.2, 0.07, 0.0], ["O", 0.0, -1.38, -1.81], ["O", -0.01, -1.38, 1.83], ["O", 0.0, 1.47, 1.81], ["O", 0.0, 1.48, -1.8], ["Hf", 0.0, 0.06, -3.17], ["Hf", 0.0, -0.05, 3.3], ["O", 1.35, -3.39, 0.0], ["O", -1.35, -3.4, 0.0], ["Zr", 0.0, -3.33, -1.63], ["Zr", 0.0, -3.34, 1.62], ["Zr", 3.38, 0.06, -1.6], ["O", -1.35, 3.49, 0.03], ["Zr", -3.38, 0.06, -1.6], ["O", 1.34, 3.49, 0.02]], "-3, not settled": [["O", 2.19, -0.03, 0.0], ["O", -2.19, 0.0, 0.0], ["O", 0.02, 1.43, 1.82], ["O", 0.01, 1.43, -1.82], ["O", 0.0, -1.44, -1.83], ["O", -0.01, -1.44, 1.83], ["Hf", 0.0, 0.0, 3.21], ["Hf", 0.0, 0.0, -3.21], ["O", -1.35, 3.43, 0.0], ["O", 1.36, 3.45, 0.0], ["O", 1.36, -3.45, 0.0], ["O", -1.35, -3.45, 0.0], ["Zr", 3.39, -0.01, -1.59], ["Zr", 3.38, -0.01, 1.59], ["Zr", -3.39, -0.01, 1.59], ["Zr", -3.39, -0.01, -1.59]]}}}, "notes": {"on all the methods": ["Charges from +1 to −3 were calculated, in a supercell of 72 atoms whose images lie 9.7 Å apart. There, at one mean-value k-point, away from Γ, VASP relaxed 79 defect structures with PBEsol, and then, with r²SCAN, the best at each charge that the defect held. A relaxation stops, often at its first step in the second functional, once it is predicted to gain under 4 meV more in the first or 8 meV in the second (16 after its first step), and that gain is counted. One that runs out of steps may have up to 50 meV left. The size correction (after Kumagai and Oba) uses a static permittivity of 27 to 32 by axis. Of the structures in PBEsol, 40 began from random distortions, at charges of +1, 0, −1 and −3, and 35 of these came to no usable end. Where PBEsol left other forms near the best there, the lowest few were relaxed in r²SCAN too. Last, at +1, 16 in PBEsol began with two of the host's O atoms joined, which led to a lower state at a charge of +1. That stage, with its finds carried to nearby charges, lowered the first supercell's own state by 0.69 eV at +1.", "Only the nearest neighbours are listed, so longer bonds may be left out.", "Every value leaves out spin–orbit coupling, which in r²SCAN hardly changes the host's gap.", "The host was relaxed with its symmetry kept. On a coarser k-mesh that both codes took, VASP's gap with the supercell's PAW files differs from our DFT code's in HSE06 by −0.014 eV (−0.3%), and in DD-RSH-CAM by −0.007 eV (−0.1%).", "DD-RSH-CAM's share of exact exchange comes from the electronic permittivity in r²SCAN, and wasn't made self-consistent. Fitted to the screening in the random-phase approximation on r²SCAN's bands, its inverse range is 1.44 Å⁻¹.", "The search can still miss a lower structure. In 91 settled defects of a random sample, twelve further random starting structures at each charge that they held lowered the least energy at some Fermi level by over 0.1 eV in 11, in r²SCAN's first supercell. The median of those falls was 0.4 eV (17% of the gap), and the largest 1.9 eV. Counting unstable charges too, 27 of 424 states fell by over 0.1 eV. This record's values include no such further random structures.", "To scale any error here, 0.1 eV is 1.9% of this crystal's gap in HSE06. The tests and other runs of ours that the methods' notes cite mostly used earlier builds of the programs."], "on r²SCAN": ["Aligned by the mean electrostatic potential, HSE06's valence-band top lies 0.70 eV below r²SCAN's, and its conduction-band bottom 0.42 eV above r²SCAN's, whose gap is 4.17 eV with the supercell's settings. Unless it is said below, a deep level stays put while those edges move, so its depth changes by that edge's shift.", "With r²SCAN, VASP also relaxed the states that are stable or nearly so in a larger supercell, of 144 atoms whose images lie 13.7 Å apart, and corrected them likewise. That changed their energies by 0.00 eV at +1, −0.05 eV at −1, +0.02 eV at −2 with the hole trapped and +0.14 eV at −3. The results include those changes, while the structures are the first cell's. Any other charge takes the change of the nearest one that was repeated without a trapped carrier. Counting from the valence-band top, the first cell alone gave (+1/−2) unsettled at 0.41 eV; (−2/−3) at 0.96 eV. A still larger cell might move (−2/−3) and the formation energy by up to as much again, either way.", "The level (0/−2) isn't settled: at a charge of 0, its hole might trap itself in so polar a crystal, and no distortion that would trap it was calculated. At the level (−2/−3) the hole is localised on a single O (one with 1 Hf, 1 Na and 1 Zr neighbours). Its energy is taken from the orbital that it empties, in the distorted cell with that orbital filled, since r²SCAN would spread it out, and moves with the valence-band top from r²SCAN to HSE06.", "At a charge of −3, it has 6 O at 2.19 to 2.33 Å, where Hf had 6 O at 2.09 Å. At a charge of +1, it has 6 O at 2.12 to 2.33 Å, where Hf had 6 O at 2.09 Å, and lies 0.3 Å off the site, and 2 O atoms have moved 1.1 to 1.4 Å off their sites, and two O have formed a bond of 1.47 Å. At a charge of −2 the defect has the localised hole. 78% of its orbital is on one O. The O's bond to Zr, of 1.97 Å, lengthens by 0.21 Å, its bond to Hf, of 1.99 Å, lengthens by 0.14 Å, and its bond to Na, of 2.31 Å, lengthens by 0.02 Å.", "At a charge of −1 it or the atoms near it can rearrange, but the best such structure that was found misses being stable by 0.04 eV where it comes nearest: it has 6 O at 2.12 to 2.35 Å, where Hf had 6 O at 2.09 Å, and lies 0.3 Å off the site, and one O atom has moved 1.2 Å off its site, and two O have formed a bond of 1.48 Å.", "These energies put the crystal 53 meV per atom above its competing phases of other formulas, so it is taken as level with them, which narrows the chemical potentials' range or fixes them.", "At a charge of −2 the defect can capture an electron from the conduction-band bottom, which frees 4.22 eV. The atoms then move, by 3.3 amu^½ Å in mass-weighted distance, and give 1.40 eV to phonons, so the emission peaks at 2.82 eV. That relaxation includes its change of −0.08 eV from the first supercell to the larger one in r²SCAN, since that cell changed the two charges' energies unequally. Of the first supercell's 1.48 eV, 0.44 eV is the correction for the cell's size, mostly for the ions' polarisation beyond it. The motion and its forces are only those within the cell. By the forces that set off that motion, the phonons' mean energy is 51 meV, and so the Huang–Rhys factor is 28. That makes the band 0.63 eV wide at half its height in the cold, and 0.72 eV at 300 K. The two states' parabolas cross 1.4 eV up, which is the classical barrier to capture without light. Any error in HSE06's gap passes into these energies. Stiff modes rule the phonons' mean energy, so the Huang–Rhys factor is a lower bound. The electron is taken from its band's edge, though by this method it first traps itself in this crystal, by 0.37 eV, which would lower the zero-phonon line by as much. In our tests of an earlier version of this method in GaN, emission peaks were 0.15 to 0.9 eV too low, or 4 to 26% of its gap.", "These further numbers aren't settled. A state at a charge of 0 isn't counted, since this method can't put a further, loosely held hole on the same footing as the trapped first one. If it is counted, then by r²SCAN's own states, at +1, 0, −1 and −3, without the trapped one, (0/−3) lies 0.90 eV above the valence-band top, and the metastable (0/−1) lies 1.24 eV above the valence-band top.", "By this method a hole also traps itself in the perfect crystal, by 0.34 eV, so no more than the rest of its depth binds it to the defect. Whether a charge more positive than 0 is stable isn't known, since that turns on an energy that this method can't give.", "These numbers aren't settled, and are only for information. The charges that came out stable are +1, −2 and −3. With the Fermi level at the valence-band top, the formation energy came out at 5.95 eV at a charge of +1 and 6.78 eV or less at 0. A bound isn't a run's energy, but that of the next charge with a weakly bound carrier added. Counted from the valence-band top, the runs put the level (+1/−2) at 0.41 eV.", "O₂ is taken as no richer than at 1000 K and 1 bar, and all else is at 0 K. With the Fermi level less than 2.54 eV below the conduction-band bottom its energy is below zero, so it would form until it had pushed the Fermi level back. No growth is in equilibrium with so unstable a crystal. ", "HSE06 often makes so wide a gap too narrow, by a few tenths of an eV or, in the widest, by over 2 eV, so levels may lie further from one edge or both than is given, and one just inside the true gap may be missed. The edges' error also passes into the formation energies of charged states, and of those with a shallow or localised carrier.", "The chemical potentials rest on energies at 0 K in r²SCAN, by our DFT code, of the elements, the host and any competing phases, each relaxed within its symmetry and searched for lower magnetic states in small cells. Those phases were picked from lists of known and predicted crystals by earlier calculations and learned potentials' estimates, so one may have been missed. Unmeasured cells that seem to be only the host with a little of the guest weren't counted.", "The potentials depend on a compound of which our lists have no measured structure. If it isn't really so stable, the defect would usually cost less.", "Between the charges +1 and −3 this Na's Bader charge changes by only 0.01 e, so the carriers that make that difference probably lie mostly on the host's atoms.", "This Na has no valence electron left to give once the defect's charge is −3, so at +1 the further holes are on the host's atoms."], "on HSE06": ["Our DFT code then relaxed the perfect cell and six of the defect's structures in HSE06, on the same lattice. The perfect cell's atoms moved by up to 0.01 Å, which gained 0.09 eV, and the defect's structures were given the same moves beforehand. The valence-band top and the gap of 5.36 eV are HSE06's by our DFT code for the crystal's own cell, whose atoms were relaxed likewise, but on a k-mesh and with its symmetry kept. That widened the gap by 0.06 eV.", "At each structure's end our DFT code searched for a lower electronic state, with the net spin free. The atoms were held in that search, so it can miss a state that is lower only once they have moved. For the states that count it found none more than 0.03 eV lower.", "At a charge of +1 the defect was also relaxed from this hybrid's state at a charge of 0, with a further hole put on another O nearby, which gave the state that counts, whose gain on relaxing is from there. It takes the larger supercell's change at 0, whatever is said of its own charge.", "With r²SCAN, VASP also relaxed the states that are stable or nearly so in a larger supercell, of 144 atoms whose images lie 13.7 Å apart, and corrected them likewise. That changed their energies by 0.00 eV at +1, −0.05 eV at −1, +0.02 eV at −2 and +0.14 eV at −3. HSE06 wasn't run in that cell, and its energies at those charges are given the same changes. A still larger cell might move a level by up to as much again, either way. Any other charge takes the change of the nearest one that was repeated without a trapped carrier. Where its own hole is spread and not trapped, that state takes the change of the one without it.", "As the Fermi level rises through the gap, the defect's charge goes from +1 to 0, then −3. (+1/0) lies 0.55 eV above the valence-band top and 4.81 eV below the conduction-band bottom. (0/−3) lies 1.04 eV above the valence-band top and 4.32 eV below the conduction-band bottom. It takes more than one electron at once (negative U), and there the charge −1 lies 0.34 eV higher and −2 lies 0.20 eV higher.", "Counting from the valence-band top, the study from r²SCAN's energies, in HSE06's gap of 5.30 eV on r²SCAN's structure, has (+1/−2) unsettled at 0.41 eV; (−2/−3) at 1.08 eV. That study's energy at a charge of −2 isn't plain r²SCAN's, whose self-interaction tends to spread a carrier. The trapped hole's energy is taken from its orbital, as calculated in the same structure without that carrier. Not all of that study's levels are settled.", "At a charge of −3, it has 6 O at 2.21 to 2.33 Å, where Hf had 6 O at 2.10 Å. At a charge of 0, with one unpaired electron and 88% of the atoms' spin on two O, it has 6 O at 2.10 to 2.39 Å, where Hf had 6 O at 2.10 Å, and lies 0.3 Å off the site, and one O atom has moved 1.3 Å off its site, and two O have formed a bond of 1.30 Å. At a charge of +1, with two unpaired electrons and 85% of the atoms' spin on three O, it has 6 O at 2.11 to 2.35 Å, where Hf had 6 O at 2.10 Å, and lies 0.3 Å off the site, and one O atom has moved 1.3 Å off its site, and two O have formed a bond of 1.30 Å.", "The defect's own relaxation in HSE06 gained 0.45 eV at +1, 0.11 eV at 0, 0.04 eV at −1, 0.01 eV at −2 and 0.01 eV at −3. With self-interaction taken out, the study in r²SCAN traps a hole 1.08 eV from the valence-band top, at a charge of −2. Methods can differ by half an eV or more on such a carrier, even on one structure.", "The following capture's numbers are only for information, and aren't settled, since one of its two states isn't counted as stable. At a charge of 0 the defect can capture an electron from the conduction-band bottom, which frees 3.98 eV. The atoms then move, by 3.5 amu^½ Å in mass-weighted distance, and give 1.73 eV to phonons, so the emission peaks at 2.25 eV. Of that relaxation, 0.37 eV is the correction for the cell's size, mostly for the ions' polarisation beyond it. The motion and its forces are only those within the cell. By the forces that set off that motion, the phonons' mean energy is 94 meV, and so the Huang–Rhys factor is 18. That makes the band 0.95 eV wide at half its height in the cold, and 0.98 eV at 300 K. The two states' parabolas cross 0.73 eV up, which is the classical barrier to capture without light. Any error in HSE06's gap passes into these energies. This capture is at the level (0/−1), 1.38 eV above the valence-band top and 3.98 eV below the conduction-band bottom. That isn't among the levels above, since the state at a charge of −1 misses being stable by 0.34 eV where it comes nearest. In that state, it has 6 O at 2.13 to 2.37 Å, where Hf had 6 O at 2.10 Å, and lies 0.3 Å off the site, and one O atom has moved 1.2 Å off its site, and two O have formed a bond of 1.45 Å.", "HSE06 often makes so wide a gap too narrow, by a few tenths of an eV or, in the widest, by over 2 eV, so levels may lie further from one edge or both than is given, and one just inside the true gap may be missed.", "The search can miss holes that are trapped on separate anions, and the hybrid was given a further start for them only where its notes say so, on one choice of atoms. So a state with several holes may lie lower than any here, by some tenths of an eV or more, which would move or add levels on the valence band's side.", "A further hole began with its spin parallel to the others. "], "on DD-RSH-CAM": ["Our DFT code then relaxed the perfect cell and six of the defect's structures in DD-RSH-CAM, on the same lattice. The perfect cell's atoms moved by up to 0.02 Å, which gained 0.13 eV, and the defect's structures were given the same moves beforehand. The valence-band top and the gap of 6.52 eV are DD-RSH-CAM's by our DFT code for the crystal's own cell, whose atoms were relaxed likewise, but on a k-mesh and with its symmetry kept. That widened the gap by 0.09 eV. DD-RSH-CAM's share of exact exchange falls from 100% at short range to 22% at long range, which is the inverse of the crystal's electronic permittivity, and is half way between at 0.3 Å. Where a band edge is made of d levels whose shell isn't full, DD-RSH-CAM's gap can be far too wide: by 1 to 3 eV in the monoxides from MnO to NiO (Liu et al., 2020, J. Phys.: Condens. Matter 32, 015502). In our tests it is 0.7 eV too wide in TiO₂, whose shell is empty, and in LiCoO₂, whose cobalt has no moment, it is 6.5 eV where HSE06 gives 4.2.", "At each structure's end our DFT code searched for a lower electronic state, with the net spin free. The atoms were held in that search, so it can miss a state that is lower only once they have moved. For the states that count it found none more than 0.03 eV lower.", "At a charge of +1 the defect was also relaxed from this hybrid's state at a charge of 0, with a further hole put on another O nearby, which gave the state that counts, whose gain on relaxing is from there. It takes the larger supercell's change at 0, whatever is said of its own charge.", "With r²SCAN, VASP also relaxed the states that are stable or nearly so in a larger supercell, of 144 atoms whose images lie 13.7 Å apart, and corrected them likewise. That changed their energies by 0.00 eV at +1, −0.05 eV at −1, +0.02 eV at −2 and +0.14 eV at −3. DD-RSH-CAM wasn't run in that cell, and its energies at those charges are given the same changes. A still larger cell might move a level by up to as much again, either way. Any other charge takes the change of the nearest one that was repeated without a trapped carrier. Where its own hole is spread and not trapped, that state takes the change of the one without it.", "As the Fermi level rises through the gap, the defect's charge goes from +1 to 0, then −2, then −3. (+1/0) lies 1.57 eV above the valence-band top and 4.95 eV below the conduction-band bottom. (0/−2) lies 1.82 eV above the valence-band top and 4.70 eV below the conduction-band bottom. It takes more than one electron at once (negative U), and there the charge −1 lies 0.44 eV higher. (−2/−3) lies 1.94 eV above the valence-band top and 4.58 eV below the conduction-band bottom.", "Counting from the valence-band top, the study from r²SCAN's energies, in HSE06's gap of 5.3 eV, has (+1/−2) unsettled at 0.41 eV; (−2/−3) at 1.08 eV. That puts (−2/−3) 4.22 eV below HSE06's conduction-band bottom. That study's energy at a charge of −2 isn't plain r²SCAN's, whose self-interaction tends to spread a carrier. The trapped hole's energy is taken from its orbital, as calculated in the same structure without that carrier. Not all of that study's levels are settled.", "At a charge of −3, it has 6 O at 2.24 to 2.34 Å, where Hf had 6 O at 2.10 Å. At a charge of −2, with one unpaired electron and 88% of the atoms' spin on one O, it has 6 O at 2.23 to 2.35 Å, where Hf had 6 O at 2.10 Å. At a charge of 0, with one unpaired electron and 91% of the atoms' spin on two O, it has 6 O at 2.09 to 2.40 Å, where Hf had 6 O at 2.10 Å, and lies 0.4 Å off the site, and one O atom has moved 1.4 Å off its site, and two O have formed a bond of 1.29 Å. At a charge of +1, with two unpaired electrons and 72% of the atoms' spin on two O, it has 6 O at 2.09 to 2.34 Å, where Hf had 6 O at 2.10 Å, and lies 0.3 Å off the site, and one O atom has moved 1.4 Å off its site, and two O have formed a bond of 1.29 Å.", "The defect's own relaxation in DD-RSH-CAM gained 0.41 eV at +1, 0.21 eV at 0, 0.08 eV at −1, 0.04 eV at −2 and 0.03 eV at −3. With self-interaction taken out, the study in r²SCAN traps a hole 1.08 eV from the valence-band top, at a charge of −2. Methods can differ by half an eV or more on such a carrier, even on one structure.", "The following capture's numbers are only for information, and aren't settled, since one of its two states isn't counted as stable. At a charge of 0 the defect can capture an electron from the conduction-band bottom, which frees 4.26 eV. The atoms then move, by 3.4 amu^½ Å in mass-weighted distance, and give 1.89 eV to phonons, so the emission peaks at 2.38 eV. Of that relaxation, 0.38 eV is the correction for the cell's size, mostly for the ions' polarisation beyond it. The motion and its forces are only those within the cell. By the forces that set off that motion, the phonons' mean energy is 98 meV, and so the Huang–Rhys factor is 19. That makes the band 1.01 eV wide at half its height in the cold, and 1.03 eV at 300 K. The two states' parabolas cross 0.75 eV up, which is the classical barrier to capture without light. Any error in DD-RSH-CAM's gap passes into these energies. This capture is at the level (0/−1), 2.26 eV above the valence-band top and 4.26 eV below the conduction-band bottom. That isn't among the levels above, since the state at a charge of −1 misses being stable by 0.44 eV where it comes nearest. In that state, it has 6 O at 2.13 to 2.39 Å, where Hf had 6 O at 2.10 Å, and lies 0.3 Å off the site, and one O atom has moved 1.2 Å off its site, and two O have formed a bond of 1.43 Å.", "The search can miss holes that are trapped on separate anions, and the hybrid was given a further start for them only where its notes say so, on one choice of atoms. So a state with several holes may lie lower than any here, by some tenths of an eV or more, which would move or add levels on the valence band's side.", "A further hole began with its spin parallel to the others. "]}, "run_times": ["HSE06 single point, with a search for lower states, in our DFT code, 2 runs (72 atoms): 324 to 1,085 s each on 8 vCPUs (Intel Xeon).", "HSE06 relaxation, with a search for lower states, in our DFT code, 7 runs (72 atoms): 541 to 3,489 s each on 8 vCPUs (AMD EPYC, Intel Xeon).", "HSE06 band edges of the host in our DFT code (6 atoms): 9 s on 16 vCPUs (AMD EPYC).", "HSE06 relaxation of the host's own cell in our DFT code (6 atoms): 38 s on 8 vCPUs (Intel Xeon).", "HSE06 band edges of the host in our DFT code (6 atoms): 15 s on 8 vCPUs (AMD EPYC).", "DD-RSH-CAM single point, with a search for lower states, in our DFT code, 2 runs (72 atoms): 314 to 1,540 s each on 8 vCPUs (AMD EPYC, Intel Xeon).", "DD-RSH-CAM relaxation, with a search for lower states, in our DFT code, 7 runs (72 atoms): 742 to 4,038 s each on 8 vCPUs (AMD EPYC, Intel Xeon).", "DD-RSH-CAM band edges of the host in our DFT code (6 atoms): 15 s on 16 vCPUs (AMD EPYC).", "DD-RSH-CAM relaxation of the host's own cell in our DFT code (6 atoms): 37 s on 8 vCPUs (AMD EPYC).", "DD-RSH-CAM band edges of the host in our DFT code (6 atoms): 45 s on 8 vCPUs (Intel Xeon).", "HSE06 single point of a reference in our DFT code, 2 runs (1 to 2 atoms): 18 to 61 s each on 8 vCPUs (AMD EPYC).", "r²SCAN single point, with a search for lower states, in our DFT code, 4 runs (72 atoms): 46 to 196 s each on 8 vCPUs (AMD EPYC, Intel Xeon).", "r²SCAN single point of a reference in our DFT code, 2 runs (1 to 2 atoms): 4 to 7 s each on 8 vCPUs (AMD EPYC)."]}